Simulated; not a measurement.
{"material": "amorphous SiO₂/largely crystalline HfO₂ with an oxide layer of 75% Tc and 25% Ge", "family": "dipole layers between amorphous silica and largely crystalline hafnia", "design": {"dopant": "Ge", "codopant": "Tc", "share": 75}, "added_cations_1e14_per_cm2": {"Ge": 1.81, "Tc": 5.44}, "method": "Learned potentials made this structure. NEP89 quenched the two films, and PET-MAD relaxed them, and then, with every mass set to 25 u, melted the middle of the stack at 5000 K, held it at 3200 K for 4.5 ps, cooled it to 1400 K in 9 ps and then to 100 K, and relaxed it. r²SCAN at 500 eV (PAW, Γ point, dipole correction) then relaxed it for up to 12 steps, towards 0.12 eV/Å. Atoms tagged 0 stayed where the potentials put them, and those tagged 2 moved as one body. The undoped stacks' and crystalline oxides' values were calculated beforehand in the DFT code, with the same PAW files. A threshold shift is the vacuum step of a blank, which is the same stack with a layer of HfO₂, less this stack's. In trials with Tc alone, no chain of bonds joined the silica to the hafnia in 8 of 11 cells. The shift of such a cell is that of two separate faces with the oxide between them, and not of a bonded gate stack.", "check_against_measurements": "This method missed its check: for six elements, differences between mean shifts were 0.32 V off, where 0.25 was allowed and predicting no change gives 0.44. That supports a large change's direction, and not its size. The other quantities are unchecked. No measured shift was compared for Ge. No measured shift was compared for Tc.", "limits": "There is no silicon channel, gate metal or fixed charge, and the layer was put at the interface by hand. The potentials have no explicit long-range electrostatics. PET-MAD's energies favour large dipoles more than r²SCAN's do, so it probably exaggerates differences between layers. The slab's free faces can set its gap. The melt's height is fixed by an assumed volume for each oxide, which the added thickness mostly repeats.", "note": "This is one small glass. Its step scatters from glass to glass by 0.6 to 1.2 V, depending on the layer, so only the mean of many is a prediction. A state's shares are as the DFT code divides it among the atoms, and another division would give other shares.", "zero_of_the_shifts": "The blank only adds HfO₂ to HfO₂, which should shift nothing, yet its vacuum step lies 0.26 ± 0.05 V from that of the stack with no layer, for an unknown cause. So the zero of these shifts is unsure by about that much, and those from the blank were mostly more negative than the measured ones.", "r2SCAN": {"vacuum_step_hafnia_less_silica_eV": -1.356, "slab_gap_eV": 0.679, "highest_filled_state_shares": {"O": 0.94, "Si": 0.01, "Hf": 0.0, "Tc": 0.02, "Ge": 0.04}, "lowest_empty_state_shares": {"O": 0.49, "Si": 0.02, "Hf": 0.0, "Tc": 0.49, "Ge": 0.0}, "threshold_shift_V": -0.324, "largest_force_left_eV_per_angstrom": 0.324, "dopants": {"Ge": {"effective_coordination_number": 4.32, "oxygen_bond_angstrom": 1.796, "share_of_its_oxygens_on_Si": 0.33, "share_of_its_oxygens_on_Hf": 0.33}, "Tc": {"effective_coordination_number": 3.86, "oxygen_bond_angstrom": 1.715, "share_of_its_oxygens_on_Si": 0.12, "share_of_its_oxygens_on_Hf": 0.29}}, "Si_O_Si_bridges": 45, "oxygens_on_one_Si": 6, "O_O_bonds": 0}, "structure_from_the_learned_potentials": {"cell_angstrom": [10.5, 10.5, 32.0], "elements": "O O Si O O Si O Si Si O O O Si O O O O O O O O O O Si O O O O O Si Si O Si Si O O O O Si O O O O Si Si O Si Si Si O O Si Si O Si O O O Si O O O Si O Si O O Si O O O Si O O Hf O O O Hf O Hf O O O O O O Hf O O Hf O O O O O Hf O Hf O Hf O Hf O Hf Hf O Hf Hf Hf O Hf O O Hf O O Hf O Hf O Hf O O O O O O O O Hf Hf O Hf O O O O Hf O Hf O O O O O O O O O O O O O Tc Tc Ge O O Ge Tc O O O O Tc O O O O O O Tc Tc O O O", "tags": "101110010000011110111100011001100101111000100010100000101101001000011010121221211211122112111121122211222212222121212122112212211112111222211212111111111111111111111111111111111", "positions_angstrom": [[6.65, 7.629, 11.407], [4.267, 9.809, 8.948], [2.229, 1.461, 11.8], [4.874, 3.991, 14.356], [0.695, 2.013, 11.589], [1.011, 0.326, 6.9], [6.202, 9.382, 7.027], [7.628, 0.063, 12.197], [4.406, 6.244, 7.369], [1.91, 1.123, 5.799], [3.037, 5.492, 7.76], [6.726, 3.792, 5.34], [10.164, 8.204, 6.788], [1.167, 6.517, 10.066], [8.763, 0.557, 13.291], [2.14, 0.042, 12.613], [8.872, 3.438, 11.52], [7.624, 4.59, 7.758], [2.153, 9.118, 10.437], [5.398, 8.597, 15.968], [3.114, 2.513, 12.626], [2.823, 1.127, 10.31], [8.337, 10.475, 8.018], [10.288, 6.881, 9.329], [7.386, 8.302, 9.066], [2.025, 4.08, 9.568], [8.396, 9.588, 11.157], [5.408, 3.419, 7.621], [9.9, 5.67, 8.323], [2.722, 9.184, 11.957], [5.593, 8.423, 12.359], [10.489, 1.35, 7.606], [3.357, 1.663, 6.326], [1.831, 5.21, 10.739], [8.288, 2.269, 6.686], [0.749, 4.629, 11.822], [3.155, 5.694, 11.563], [10.138, 3.076, 13.722], [7.924, 8.138, 10.56], [9.252, 4.658, 5.836], [2.946, 2.609, 7.607], [0.332, 9.541, 6.175], [4.344, 9.243, 11.742], [2.288, 4.052, 7.935], [7.985, 3.82, 6.368], [8.599, 2.178, 9.322], [7.766, 2.692, 10.592], [4.647, 9.438, 7.407], [2.787, 10.242, 9.458], [0.233, 6.815, 6.153], [1.908, 10.267, 8.125], [6.268, 4.406, 8.611], [8.918, 1.454, 7.924], [4.84, 5.424, 6.003], [3.6, 4.663, 15.119], [10.433, 8.205, 8.402], [2.337, 7.876, 12.8], [6.61, 3.723, 10.053], [7.622, 9.087, 7.681], [9.165, 7.108, 10.489], [4.16, 0.255, 6.554], [5.475, 5.844, 8.578], [10.386, 3.312, 12.091], [4.175, 7.852, 7.16], [10.364, 5.351, 6.791], [8.543, 8.26, 6.628], [1.026, 4.237, 6.934], [3.343, 6.601, 12.924], [4.863, 7.195, 13.153], [4.233, 2.712, 5.41], [7.141, 1.433, 11.444], [5.255, 3.833, 6.025], [8.057, 4.169, 22.667], [6.633, 0.768, 26.6], [6.867, 2.512, 22.507], [6.636, 4.268, 26.61], [1.382, 0.766, 26.601], [7.908, 3.133, 20.339], [2.677, 9.508, 26.232], [8.58, 2.652, 17.625], [6.956, 6.01, 22.503], [9.403, 2.516, 24.841], [8.093, 0.87, 22.292], [0.344, 6.001, 21.073], [7.16, 8.851, 18.212], [9.074, 7.768, 26.653], [6.681, 6.014, 24.648], [4.177, 0.859, 21.197], [5.526, 4.251, 23.0], [6.678, 9.518, 24.643], [1.67, 5.98, 22.589], [0.31, 0.707, 22.955], [5.537, 7.918, 22.856], [2.793, 4.231, 22.871], [6.682, 2.524, 24.646], [9.888, 4.595, 19.089], [9.544, 4.362, 21.227], [1.43, 6.012, 24.648], [2.68, 2.512, 26.234], [6.634, 7.769, 26.602], [6.97, 9.548, 22.523], [0.263, 4.291, 22.977], [7.929, 9.514, 26.227], [4.15, 9.51, 24.841], [0.016, 0.766, 25.127], [7.93, 2.514, 26.231], [6.331, 0.964, 18.565], [7.93, 6.015, 26.233], [2.678, 6.01, 26.236], [0.015, 7.765, 25.127], [3.823, 7.762, 26.658], [9.812, 0.589, 21.032], [3.828, 4.26, 26.66], [2.003, 2.996, 18.241], [5.264, 7.762, 25.131], [0.292, 7.704, 23.021], [4.152, 6.012, 24.848], [4.2, 4.248, 21.396], [1.382, 7.762, 26.603], [0.019, 4.265, 25.131], [0.377, 9.356, 21.106], [1.772, 9.488, 22.567], [9.074, 0.762, 26.652], [9.401, 9.516, 24.835], [2.802, 0.797, 22.713], [3.822, 0.757, 26.654], [1.432, 2.522, 24.647], [2.829, 7.712, 22.843], [6.176, 3.497, 18.162], [8.287, 9.255, 20.796], [4.185, 7.631, 21.313], [5.269, 4.264, 25.135], [3.294, 9.447, 21.089], [1.579, 2.518, 22.53], [5.557, 0.716, 22.959], [4.155, 2.515, 24.847], [1.428, 9.513, 24.644], [9.078, 4.263, 26.654], [5.264, 0.762, 25.128], [8.073, 7.802, 22.812], [9.566, 7.674, 21.337], [1.385, 4.265, 26.609], [5.547, 5.992, 21.088], [9.402, 6.015, 24.844], [3.927, 5.541, 16.514], [9.98, 1.277, 15.824], [8.525, 0.784, 19.454], [5.877, 9.869, 20.71], [9.814, 7.5, 19.107], [0.786, 0.738, 19.383], [5.475, 2.523, 21.053], [2.747, 3.298, 15.329], [0.016, 2.522, 21.145], [6.529, 9.647, 12.965], [2.11, 1.326, 18.406], [7.367, 2.47, 18.745], [3.958, 2.377, 14.235], [6.212, 6.069, 18.002], [4.688, 0.94, 14.607], [7.21, 10.072, 19.488], [6.991, 8.941, 16.373], [4.107, 7.392, 18.957], [8.326, 6.05, 21.009], [2.878, 5.792, 14.226], [1.693, 6.13, 18.37], [0.0, 6.072, 18.352], [2.004, 0.651, 16.878], [7.969, 7.769, 15.679], [3.051, 5.979, 21.075], [10.022, 6.049, 16.748], [3.646, 0.822, 19.134], [7.712, 2.64, 15.037], [9.08, 1.84, 14.55], [4.56, 5.936, 18.15], [7.468, 10.454, 15.781], [2.954, 2.596, 20.991], [4.158, 4.627, 19.17]]}, "structure_after_r2SCAN": {"cell_angstrom": [10.5, 10.5, 32.0], "elements": "O O Si O O Si O Si Si O O O Si O O O O O O O O O O Si O O O O O Si Si O Si Si O O O O Si O O O O Si Si O Si Si Si O O Si Si O Si O O O Si O O O Si O Si O O Si O O O Si O O Hf O O O Hf O Hf O O O O O O Hf O O Hf O O O O O Hf O Hf O Hf O Hf O Hf Hf O Hf Hf Hf O Hf O O Hf O O Hf O Hf O Hf O O O O O O O O Hf Hf O Hf O O O O Hf O Hf O O O O O O O O O O O O O Tc Tc Ge O O Ge Tc O O O O Tc O O O O O O Tc Tc O O O", "tags": "101110010000011110111100011001100101111000100010100000101101001000011010121221211211122112111121122211222212222121212122112212211112111222211212111111111111111111111111111111111", "positions_angstrom": [[6.645, 7.474, 11.387], [4.267, 9.809, 8.948], [2.327, 1.401, 11.816], [5.077, 4.244, 14.02], [0.764, 1.926, 11.743], [1.011, 0.326, 6.9], [6.202, 9.382, 7.027], [7.347, 0.047, 12.252], [4.406, 6.244, 7.369], [1.91, 1.123, 5.799], [3.037, 5.492, 7.76], [6.726, 3.792, 5.34], [10.164, 8.204, 6.788], [1.153, 6.489, 10.082], [8.512, 0.596, 13.338], [2.322, -0.019, 12.636], [8.83, 3.228, 11.592], [7.624, 4.59, 7.758], [2.109, 9.092, 10.44], [5.376, 8.392, 16.275], [3.296, 2.479, 12.488], [2.804, 1.086, 10.292], [8.337, 10.475, 8.018], [10.288, 6.881, 9.329], [7.386, 8.302, 9.066], [2.002, 4.057, 9.562], [8.222, 9.578, 11.248], [5.408, 3.419, 7.621], [9.9, 5.67, 8.323], [2.733, 9.07, 11.944], [5.562, 8.221, 12.338], [10.489, 1.35, 7.606], [3.357, 1.663, 6.326], [1.767, 5.155, 10.749], [8.288, 2.269, 6.686], [0.64, 4.553, 11.775], [3.06, 5.586, 11.64], [10.104, 3.046, 13.778], [7.89, 8.128, 10.577], [9.252, 4.658, 5.836], [2.946, 2.609, 7.607], [0.332, 9.541, 6.175], [4.333, 8.997, 11.626], [2.288, 4.052, 7.935], [7.985, 3.82, 6.368], [8.599, 2.178, 9.322], [7.708, 2.615, 10.581], [4.647, 9.438, 7.407], [2.774, 10.201, 9.458], [0.233, 6.815, 6.153], [1.908, 10.267, 8.125], [6.268, 4.406, 8.611], [8.918, 1.454, 7.924], [4.84, 5.424, 6.003], [3.83, 4.529, 15.028], [10.433, 8.205, 8.402], [2.32, 7.794, 12.838], [6.61, 3.714, 10.05], [7.622, 9.087, 7.681], [9.177, 7.149, 10.49], [4.16, 0.255, 6.554], [5.475, 5.844, 8.578], [10.358, 3.206, 12.114], [4.175, 7.852, 7.16], [10.364, 5.351, 6.791], [8.543, 8.26, 6.628], [1.026, 4.237, 6.934], [3.288, 6.482, 12.998], [4.818, 7.053, 13.188], [4.233, 2.712, 5.41], [6.993, 1.345, 11.315], [5.255, 3.833, 6.025], [8.304, 3.3, 22.789], [6.882, -0.097, 26.726], [7.104, 1.65, 22.637], [6.885, 3.402, 26.736], [1.631, -0.1, 26.726], [8.176, 2.296, 20.444], [2.926, 8.643, 26.357], [8.917, 1.738, 17.768], [7.201, 5.148, 22.627], [9.652, 1.65, 24.966], [8.336, 0.006, 22.422], [0.586, 5.146, 21.198], [7.423, 8.076, 18.278], [9.324, 6.902, 26.778], [6.93, 5.149, 24.774], [4.419, 0.002, 21.328], [5.768, 3.386, 23.114], [6.927, 8.652, 24.768], [1.914, 5.117, 22.71], [0.563, -0.143, 23.083], [5.789, 7.064, 22.971], [3.055, 3.371, 22.986], [6.931, 1.659, 24.772], [10.162, 3.76, 19.203], [9.793, 3.509, 21.35], [1.679, 5.146, 24.774], [2.929, 1.646, 26.36], [6.883, 6.904, 26.727], [7.215, 8.682, 22.647], [0.516, 3.433, 23.098], [8.178, 8.649, 26.352], [4.399, 8.645, 24.966], [0.265, -0.1, 25.252], [8.179, 1.648, 26.356], [6.59, 0.154, 18.686], [8.179, 5.149, 26.359], [2.928, 5.144, 26.361], [0.264, 6.899, 25.253], [4.072, 6.896, 26.784], [10.067, -0.243, 21.169], [4.077, 3.395, 26.786], [2.283, 2.016, 18.18], [5.513, 6.897, 25.256], [0.545, 6.844, 23.142], [4.401, 5.147, 24.973], [4.444, 3.394, 21.497], [1.63, 6.896, 26.729], [0.268, 3.4, 25.256], [0.596, 8.511, 21.252], [2.013, 8.629, 22.699], [9.323, -0.103, 26.777], [9.65, 8.65, 24.961], [3.048, -0.054, 22.842], [4.071, -0.109, 26.779], [1.681, 1.656, 24.773], [3.075, 6.842, 22.98], [6.526, 2.714, 18.216], [8.488, 8.363, 20.901], [4.417, 6.771, 21.452], [5.518, 3.399, 25.26], [3.529, 8.588, 21.238], [1.839, 1.665, 22.654], [5.798, -0.147, 23.083], [4.404, 1.649, 24.973], [1.677, 8.647, 24.77], [9.327, 3.398, 26.78], [5.513, -0.103, 25.254], [8.329, 6.944, 22.947], [9.806, 6.82, 21.462], [1.634, 3.399, 26.734], [5.788, 5.128, 21.217], [9.651, 5.149, 24.97], [4.131, 5.184, 16.538], [10.139, 0.921, 15.602], [8.77, -0.064, 19.608], [6.113, 9.048, 20.829], [10.105, 6.643, 19.238], [1.051, -0.124, 19.514], [5.732, 1.669, 21.168], [3.342, 2.987, 15.168], [0.278, 1.673, 21.268], [6.401, 9.463, 13.011], [2.368, 0.366, 18.482], [7.652, 1.643, 18.842], [4.519, 2.501, 13.809], [6.426, 5.312, 18.024], [5.733, 1.356, 13.767], [7.449, 9.242, 19.62], [7.046, 8.404, 16.495], [4.396, 6.646, 19.159], [8.567, 5.187, 21.137], [2.882, 5.648, 14.326], [1.979, 5.276, 18.472], [0.283, 5.227, 18.465], [2.248, -0.44, 17.017], [7.708, 7.154, 15.587], [3.289, 5.113, 21.183], [10.282, 5.223, 16.868], [3.894, -0.081, 19.251], [7.883, 2.417, 15.408], [9.134, 1.739, 14.566], [4.779, 5.242, 18.226], [7.702, 9.874, 15.98], [3.201, 1.738, 21.097], [4.42, 3.864, 19.156]]}, "run_times": ["melt and quench of 2 cells with the learned potential PET-MAD, 64 runs (177 atoms): 2,318 to 9,558 s each on 4 vCPUs (AMD EPYC, Intel Xeon).", "r²SCAN relaxation, 124 runs (177 atoms): 171 to 2,116 s each on 16 vCPUs (AMD EPYC, Intel Xeon).", "HSE06 single point, 3 runs (177 atoms): 938 to 993 s each on 16 vCPUs (AMD EPYC)."]}